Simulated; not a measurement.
{"formula": "AlP", "space_group": "F-43m", "property": "a dopant's or impurity's charge states, levels and formation energy", "of": {"defect": "interstitial Mo"}, "series": ["Guests between the atoms in AlP (F-43m)", "Mo between the atoms in different crystals"], "results": {"r²SCAN": {"method": {"name": "r²SCAN supercell at one k-point, searched from several starting structures in PBEsol, corrected for its size, and set against HSE06's band edges, with the energies of the states that are stable or nearly so from a larger supercell of 128 atoms", "program": "VASP 6.6.1 for the supercells and the alignment of the band edges, and our DFT code for the host's permittivities, gap in HSE06 and competing phases, with our own scripts for the search, the relaxations and the size correction", "known_error": "As it's run here, against 10 measured levels of interstitials (all in Si or Ge), this method was 0.08 eV off on average, or 7% of the gap (18% at worst), where guessing mid-gap is 27% off. Any that it didn't find in the gap (2) count as at its edge. That passed our mark. As it's run here, against 33 measured levels of 4d and 5d metals on a site (21 in Si or Ge), this method was 0.18 eV off on average, or 14% of the gap (35% at worst), and mostly too high, where guessing mid-gap is 26% off. Any that it didn't find in the gap (5) count as at its edge. That passed our mark. The tests of the method as it's run here weren't blind: the calculation, and our rules for which values count, were refined after results on those cases had been seen, though nothing was fitted to them. Formation energies were checked only for 8 interstitial 3d metals in Si, and were 0.43 eV (16%) from measured ones on average, and mostly too low.", "formation_energies": "They are VASP's, all lowered by 0.02 eV, which is our DFT code's difference from it on single points at a charge of +1, each with its own elements. That is because VASP's PAW files here are lighter."}, "values": {"host_band_gap_in_HSE06_eV": 2.28, "stable_charges": [3, 2, 1, 0], "transition_levels": [{"charges": "+3/+2", "above_valence_band_eV": 0.07, "below_conduction_band_eV": 2.21}, {"charges": "+2/+1", "above_valence_band_eV": 0.65, "below_conduction_band_eV": 1.63}, {"charges": "+1/0", "above_valence_band_eV": 1.25, "below_conduction_band_eV": 1.03}], "formation_energy_with_fermi_level_at_valence_band_top_eV": {"+3": 1.14, "+2": 1.21, "+1": 1.86, "0": 3.12}, "formation_energy_with_fermi_level_in_mid_gap_eV": 3.0, "growth_for_these_energies": {"favours_the_defect": "most", "chemical_potentials_from_elements_at_0_K_eV": {"Mo": -0.32}, "in_equilibrium_with": ["solid Mo₃Al₈ from the Materials Project", "solid MoP from the Materials Project"]}, "unpaired_electrons": {"+3": 3, "+2": 2, "+1": 1, "0": 0}, "capture_of_a_carrier": {"charge_before": 0, "captures": "hole", "zero_phonon_line_eV": 1.26, "relaxation_energy_eV": 0.21, "mean_phonon_energy_meV": 43, "huang_rhys_factor": 5.0, "classical_barrier_to_nonradiative_capture_eV": 1.27, "emission_peak_if_radiative_eV": 1.04, "emission_width_at_300_K_eV": 0.27}}, "bader_charges": {"method": "Bader's partition of r²SCAN's density in our DFT code, on VASP's structures and spins, in units of e. They are usually much smaller than formal charges.", "by_the_cell's_charge": {"+3": {"guest": 0.68, "nearest_neighbours": [{"element": "Al", "count": 4, "mean_charge": 2.21, "in_the_perfect_crystal": 2.21}, {"element": "P", "count": 6, "mean_charge": -1.99, "in_the_perfect_crystal": -2.21}]}, "+2": {"guest": 0.36, "nearest_neighbours": [{"element": "Al", "count": 4, "mean_charge": 2.22, "in_the_perfect_crystal": 2.21}, {"element": "P", "count": 6, "mean_charge": -2.05, "in_the_perfect_crystal": -2.21}]}, "+1": {"guest": 0.03, "nearest_neighbours": [{"element": "Al", "count": 4, "mean_charge": 2.22, "in_the_perfect_crystal": 2.21}, {"element": "P", "count": 6, "mean_charge": -2.1, "in_the_perfect_crystal": -2.21}]}, "0": {"guest": -0.29, "nearest_neighbours": [{"element": "Al", "count": 4, "mean_charge": 2.22, "in_the_perfect_crystal": 2.21}, {"element": "P", "count": 6, "mean_charge": -2.15, "in_the_perfect_crystal": -2.21}]}}}, "second_code": {"method": "Our DFT code repeated the stable states in r²SCAN as single points on VASP's structures and spins, with its own PAW files and its own energies of the elements. It then searched each for a lower electronic state, with the spin free and the atoms held. The structures, the band edges, any change in a larger supercell and any hydrogen-like estimate are taken from the first calculation, so those aren't checked.", "levels_above_valence_band": {"(+3/+2)": {"VASP_eV": 0.07, "dft_eV": 0.08, "difference_as_percent_of_the_gap": 0.2}, "(+2/+1)": {"VASP_eV": 0.65, "dft_eV": 0.65, "difference_as_percent_of_the_gap": 0.1}, "(+1/0)": {"VASP_eV": 1.25, "dft_eV": 1.25, "difference_as_percent_of_the_gap": -0.1}}, "formation_energy_from_the_elements_in_mid_gap": {"VASP_eV": 2.71, "dft_eV": 2.69, "difference_as_percent": -0.9}, "search_by_charge": {"+3": "It found no state more than 0.05 eV lower.", "+2": "It found no state more than 0.05 eV lower.", "+1": "It found no state more than 0.05 eV lower.", "0": "It found no state more than 0.05 eV lower."}}, "g0w0": {"method": "Our DFT code ran G₀W₀ from r²SCAN, without spin–orbit coupling, on the host's own cell, with a k-mesh of 4×4×4, and on the defect's closed shells, with the supercell's 54 sites and one k-point. A closed shell's quasiparticle gives the level with the atoms held, and our own code corrects that for the cell's size, taking its charge as a point. VASP's energy of the relaxation that follows is added where an electron leaves, and subtracted where one arrives. A level that takes several electrons at once is the mean of its steps. These levels weren't converged in the cell's size or checked against measurements, and a d or f level can depend strongly on the functional from which G₀W₀ starts.", "host's_gap_eV": 2.67, "levels": {"(+1/0)": {"r²SCAN's_level_as_percent_of_HSE06's_gap": 55, "G₀W₀'s_level_above_its_valence_band_eV": 1.42, "as_percent_of_its_gap": 53, "steps": [{"from_charge": 0, "to_charge": 1, "G₀W₀'s_level_with_the_atoms_held_eV": 1.21, "r²SCAN's_relaxation_energy_eV": 0.21, "change_in_a_larger_supercell_eV": -0.01}]}}}}, "HSE06": {"method": {"name": "HSE06 supercell at one k-point, with the atoms relaxed from where r²SCAN left them after a search in PBEsol, and corrected for its size, with r²SCAN's changes of energy in a larger supercell of 128 atoms", "program": "Our DFT code, after the semilocal runs in VASP 6.6.1, with our own scripts for the search, the relaxations and the size correction", "known_error": "As it's run here, against 9 measured levels of interstitials (all in Si or Ge), this method was 0.13 eV off on average, or 12% of the gap (28% at worst), where guessing mid-gap is 26% off. Any that it didn't find in the gap (2) count as at its edge. That missed our pass mark, since it lacked over a fifth of the levels. It gave no value for 1 more. As it's run here, against 33 measured levels of 4d and 5d metals on a site (21 in Si or Ge), this method was 0.12 eV off on average, or 10% of the gap (32% at worst), and mostly too high, where guessing mid-gap is 26% off. Any that it didn't find in the gap (6) count as at its edge. That passed our mark. The tests of the method as it's run here weren't blind: the calculation, and our rules for which values count, were refined after results on those cases had been seen, though nothing was fitted to them."}, "values": {"host_band_gap_eV": 2.28, "stable_charges": [2, 1, 0], "transition_levels": [{"charges": "+2/+1", "above_valence_band_eV": 0.59, "below_conduction_band_eV": 1.69}, {"charges": "+1/0", "above_valence_band_eV": 1.23, "below_conduction_band_eV": 1.05}], "capture_of_a_carrier": {"charge_before": 0, "captures": "hole", "zero_phonon_line_eV": 1.23, "relaxation_energy_eV": 0.19, "mean_phonon_energy_meV": 46, "huang_rhys_factor": 4.2, "classical_barrier_to_nonradiative_capture_eV": 1.39, "emission_peak_if_radiative_eV": 1.04, "emission_width_at_300_K_eV": 0.26}}}, "DD-RSH-CAM": {"method": {"name": "DD-RSH-CAM supercell at one k-point, with the atoms relaxed from where r²SCAN left them after a search in PBEsol, and corrected for its size, with r²SCAN's changes of energy in a larger supercell of 128 atoms", "program": "Our DFT code, after the semilocal runs in VASP 6.6.1, with our own scripts for the search, the relaxations and the size correction", "known_error": "As it's run here, against 9 measured levels of interstitials (all in Si or Ge), this method was 0.23 eV off on average, or 20% of the gap (54% at worst), and mostly too high, where guessing mid-gap is 26% off. Any that it didn't find in the gap (2) count as at its edge. That missed our pass mark, since it lacked over a fifth of the levels. It gave no value for 1 more. As it's run here, against 31 measured levels of 4d and 5d metals on a site (21 in Si or Ge), this method was 0.17 eV off on average, or 13% of the gap (32% at worst), and mostly too high, where guessing mid-gap is 25% off. Any that it didn't find in the gap (6) count as at its edge. That passed our mark. It gave no value for 2 more. The tests of the method as it's run here weren't blind: the calculation, and our rules for which values count, were refined after results on those cases had been seen, though nothing was fitted to them."}, "values": {"host_band_gap_eV": 2.49, "stable_charges": [3, 2, 1, 0], "transition_levels": [{"charges": "+3/+2", "above_valence_band_eV": 0.15, "below_conduction_band_eV": 2.34}, {"charges": "+2/+1", "above_valence_band_eV": 0.75, "below_conduction_band_eV": 1.74}, {"charges": "+1/0", "above_valence_band_eV": 1.38, "below_conduction_band_eV": 1.11}], "capture_of_a_carrier": {"charge_before": 0, "captures": "hole", "zero_phonon_line_eV": 1.38, "relaxation_energy_eV": 0.2, "mean_phonon_energy_meV": 47, "huang_rhys_factor": 4.3, "classical_barrier_to_nonradiative_capture_eV": 1.75, "emission_peak_if_radiative_eV": 1.18, "emission_width_at_300_K_eV": 0.27}}}}, "agreement": "The functionals r²SCAN, HSE06 and DD-RSH-CAM agree that this defect can turn positive (a donor level), but not on its charges: in r²SCAN and DD-RSH-CAM it is stable at a charge of +3, +2, +1 and 0; in HSE06 at +2, +1 and 0. A level counts here however deep it is, and needn't dope the crystal. Of the levels that can be compared, (+2/+1) differs most: r²SCAN, HSE06 and DD-RSH-CAM put it 29%, 26% and 30% of the way up their gaps, and differ by 4% of the gap. These results aren't independent: the hybrids start from r²SCAN's structures and spins, or from each other's, and try no other charge, and r²SCAN takes HSE06's band edges.", "formation_energy_from_the_elements_in_mid_gap": {"about": "The guest comes from its element at 0 K, and any atom that it replaces returns to its own, so no compound limits their chemical potentials. The Fermi level is in the middle of HSE06's gap, and each method has its own lowest charge there. The elements have r²SCAN's structures and magnetic orders in each method, but for weak moments and moves worth under 0.05 eV, and any change that r²SCAN found in a larger supercell is added in each. Unless it's noted otherwise, the r²SCAN and rev-vdW-DF2 values are VASP's, shifted by our DFT code's difference from it on single points in r²SCAN. The HSE06 value comes from the same code and supercells as its levels, with no dispersion forces. The rev-vdW-DF2 value comes from single points in VASP on r²SCAN's structures and spins, at each charge within 0.5 eV of the lowest in r²SCAN. HSE06's and rev-vdW-DF2's formation energies haven't been checked against measurements. The charge in mid-gap is +1 in r²SCAN, +1 in HSE06, 0 in rev-vdW-DF2. HSE06's value rests on elemental Mo, and a hybrid is poorly suited to a metal with partly filled d bands.", "r²SCAN": {"program": "VASP, shifted towards our DFT code", "charge": 1, "energy_eV": 2.69}, "HSE06": {"program": "our DFT code", "charge": 1, "energy_eV": 2.54, "by_charge_with_fermi_level_at_valence_band_top_eV": {"+2": 0.8, "+1": 1.4, "0": 2.63}}, "rev-vdW-DF2": {"program": "VASP, shifted towards our DFT code", "charge": 0, "energy_eV": 2.86}, "agreement": {"on_the_sign": "they agree", "spread_eV": 0.32, "spread_as_percent_of_the_mean_size": 12}}, "explaining_quantities": {"about": "These are for the first supercell, and the charges that came out stable, except those whose energy is only an estimate. Each functional relaxes from the last one's structure, and stops once it's predicted to gain under 8 meV more (16 in r²SCAN, after its first step), so distances may be a few hundredths of an Å off its own minimum, or still the last one's. One k-point can split bonds that should be equal, by as much as 6% for a soft centre in a narrow gap, and so a splitting of that size doesn't show a real distortion. A guest's move off its site may be false too. Orbitals are Kohn–Sham ones at the supercell's one k-point, which misses the band edges, and count from that functional's own valence-band top with no correction for the cell's charge, so they aren't transition levels. The nearest atoms needn't all be bonded.", "host_band_edges_on_r²SCAN's_structure_with_the_mean_potentials_aligned": {"r²SCAN": {"valence_band_top_eV": 0.0, "conduction_band_bottom_eV": 1.93}, "HSE06": {"valence_band_top_eV": -0.3, "conduction_band_bottom_eV": 1.98}}, "host_static_permittivity_in_r²SCAN_principal_values": [9.5, 9.5, 9.5], "r²SCAN": {"moments_and_shares": "within VASP's atomic spheres", "by_charge": {"+3": {"nearest_atoms_Å": {"Al": [2.6, 2.6, 2.61, 2.61], "P": [2.69, 2.69, 2.69, 2.69, 2.7, 2.7]}, "largest_move_of_a_host_atom_Å": 0.24, "the_cell's_moment_μB": 3, "moment_on_the_guest_μB": 2.06, "highest_filled_orbital": {"eV": -0.23, "percent_on_the_guest": 1}, "lowest_empty_orbital": {"eV": 0.66, "percent_on_the_guest": 78}}, "+2": {"nearest_atoms_Å": {"Al": [2.52, 2.57, 2.59, 2.6], "P": [2.68, 2.68, 2.69, 2.72, 2.73, 2.74]}, "largest_move_of_a_host_atom_Å": 0.22, "the_cell's_moment_μB": 2, "moment_on_the_guest_μB": 1.37, "highest_filled_orbital": {"eV": 0.38, "percent_on_the_guest": 75}, "lowest_empty_orbital": {"eV": 0.96, "percent_on_the_guest": 77}}, "+1": {"nearest_atoms_Å": {"Al": [2.49, 2.5, 2.56, 2.57], "P": [2.66, 2.72, 2.72, 2.73, 2.73, 2.74]}, "largest_move_of_a_host_atom_Å": 0.2, "the_cell's_moment_μB": 1, "moment_on_the_guest_μB": 0.69, "highest_filled_orbital": {"eV": 0.69, "percent_on_the_guest": 74}, "lowest_empty_orbital": {"eV": 1.27, "percent_on_the_guest": 77}}, "0": {"nearest_atoms_Å": {"Al": [2.47, 2.48, 2.51, 2.51], "P": [2.71, 2.72, 2.73, 2.73, 2.73, 2.74]}, "largest_move_of_a_host_atom_Å": 0.13, "the_cell's_moment_μB": 0, "highest_filled_orbital": {"eV": 0.99, "percent_on_the_guest": 75}, "lowest_empty_orbital": {"eV": 2.49, "percent_on_the_guest": 25}}}}, "HSE06": {"moments_and_shares": "Hirshfeld's and Voronoi's, in our DFT code", "by_charge": {"+2": {"nearest_atoms_Å": {"Al": [2.53, 2.58, 2.61, 2.62], "P": [2.66, 2.67, 2.68, 2.7, 2.71, 2.72]}, "largest_move_of_a_host_atom_Å": 0.24, "the_cell's_moment_μB": 2, "moment_on_the_guest_μB": 1.36, "highest_filled_orbital": {"eV": 0.23, "percent_on_the_guest": 46}, "lowest_empty_orbital": {"eV": 1.55, "percent_on_the_guest": 45}}, "+1": {"nearest_atoms_Å": {"Al": [2.5, 2.51, 2.58, 2.59], "P": [2.65, 2.71, 2.71, 2.71, 2.72, 2.72]}, "largest_move_of_a_host_atom_Å": 0.22, "the_cell's_moment_μB": 1, "moment_on_the_guest_μB": 0.68, "highest_filled_orbital": {"eV": 0.6, "percent_on_the_guest": 46}, "lowest_empty_orbital": {"eV": 1.9, "percent_on_the_guest": 44}}, "0": {"nearest_atoms_Å": {"Al": [2.48, 2.49, 2.52, 2.52], "P": [2.7, 2.71, 2.71, 2.71, 2.72, 2.73]}, "largest_move_of_a_host_atom_Å": 0.14, "the_cell's_moment_μB": 0, "highest_filled_orbital": {"eV": 0.94, "percent_on_the_guest": 46}, "lowest_empty_orbital": {"eV": 2.87, "percent_on_the_guest": 3}}}}, "DD-RSH-CAM": {"moments_and_shares": "Hirshfeld's and Voronoi's, in our DFT code", "by_charge": {"+3": {"nearest_atoms_Å": {"Al": [2.63, 2.63, 2.63, 2.63], "P": [2.68, 2.68, 2.68, 2.68, 2.68, 2.68]}, "largest_move_of_a_host_atom_Å": 0.26, "the_cell's_moment_μB": 3, "moment_on_the_guest_μB": 2.14, "highest_filled_orbital": {"eV": -0.28, "percent_on_the_guest": 0}, "lowest_empty_orbital": {"eV": 1.59, "percent_on_the_guest": 46}}, "+2": {"nearest_atoms_Å": {"Al": [2.52, 2.59, 2.61, 2.62], "P": [2.66, 2.67, 2.68, 2.7, 2.71, 2.72]}, "largest_move_of_a_host_atom_Å": 0.24, "the_cell's_moment_μB": 2, "moment_on_the_guest_μB": 1.41, "highest_filled_orbital": {"eV": 0.18, "percent_on_the_guest": 45}, "lowest_empty_orbital": {"eV": 1.88, "percent_on_the_guest": 42}}, "+1": {"nearest_atoms_Å": {"Al": [2.5, 2.5, 2.58, 2.59], "P": [2.65, 2.71, 2.71, 2.71, 2.72, 2.72]}, "largest_move_of_a_host_atom_Å": 0.22, "the_cell's_moment_μB": 1, "moment_on_the_guest_μB": 0.71, "highest_filled_orbital": {"eV": 0.55, "percent_on_the_guest": 45}, "lowest_empty_orbital": {"eV": 2.22, "percent_on_the_guest": 41}}, "0": {"nearest_atoms_Å": {"Al": [2.48, 2.49, 2.52, 2.52], "P": [2.7, 2.71, 2.71, 2.71, 2.72, 2.73]}, "largest_move_of_a_host_atom_Å": 0.14, "the_cell's_moment_μB": 0, "highest_filled_orbital": {"eV": 0.86, "percent_on_the_guest": 45}, "lowest_empty_orbital": {"eV": 3.08, "percent_on_the_guest": 3}}}}}, "structure": {"host": {"relaxed_in": "r²SCAN", "relaxed_by": "our DFT code", "cell": {"a": 5.478}, "sites": [["Al", "4a", 0, 0, 0], ["P", "4c", 0.25, 0.25, 0.25]], "starting_structure": "a measured one from the Crystallography Open Database"}, "defect_in_r²SCAN": {"supercell_vectors_Å": [[-8.218, 0.0, 8.218], [0.0, 8.218, 8.218], [-8.218, 8.218, 0.0]], "the_16_nearest_atoms_from_the_guest_by_charge_Å": {"+3": [["Al", -1.51, -1.5, 1.5], ["Al", 1.5, -1.5, -1.51], ["Al", 1.5, 1.51, 1.5], ["Al", -1.51, 1.51, -1.51], ["P", -0.01, 0.0, 2.69], ["P", 2.69, 0.0, -0.01], ["P", 0.0, -2.69, 0.0], ["P", -2.69, 0.0, 0.01], ["P", 0.0, -0.01, -2.7], ["P", 0.0, 2.7, 0.0], ["Al", 1.4, 4.12, -1.4], ["Al", 1.4, -1.41, 4.12], ["Al", 4.12, 1.4, -1.4], ["Al", 1.4, 1.4, -4.12], ["Al", -1.4, 4.12, 1.4], ["Al", 4.12, -1.41, 1.4]], "+2": [["Al", -1.45, 1.46, -1.44], ["Al", 1.47, 1.52, 1.46], ["Al", -1.52, -1.49, 1.47], ["Al", 1.48, -1.5, -1.51], ["P", -0.02, -0.01, 2.68], ["P", 2.68, -0.01, -0.02], ["P", -0.01, -2.69, -0.01], ["P", 0.02, -0.02, -2.72], ["P", -2.73, -0.02, 0.02], ["P", 0.01, 2.74, 0.01], ["Al", 1.38, -1.4, 4.1], ["Al", 4.1, -1.4, 1.38], ["Al", -1.4, 1.39, 4.1], ["Al", 4.1, 1.39, -1.4], ["Al", 1.38, -4.11, 1.38], ["Al", 1.39, 1.38, -4.11]], "+1": [["Al", -1.44, 1.44, -1.43], ["Al", 1.45, 1.44, 1.43], ["Al", 1.51, -1.43, -1.49], ["Al", -1.51, -1.44, 1.5], ["P", 0.0, -2.66, 0.01], ["P", -0.03, -0.01, 2.72], ["P", 0.03, 0.0, -2.72], ["P", -2.73, 0.0, 0.03], ["P", 2.73, 0.0, -0.03], ["P", 0.0, 2.74, 0.0], ["Al", -1.38, -4.08, -1.38], ["Al", 1.39, -4.08, 1.38], ["Al", -1.37, -1.37, -4.1], ["Al", -4.11, -1.38, -1.37], ["Al", 1.37, -1.37, 4.11], ["Al", -1.38, 4.11, 1.38]], "0": [["Al", -1.43, 1.42, -1.43], ["Al", 1.44, 1.42, 1.44], ["Al", -1.44, -1.46, 1.45], ["Al", 1.44, -1.46, -1.44], ["P", 0.0, 2.71, 0.0], ["P", -2.72, -0.01, 0.01], ["P", 0.01, -0.01, -2.73], ["P", 2.73, -0.01, -0.01], ["P", -0.01, 0.0, 2.73], ["P", 0.0, -2.74, 0.0], ["Al", 1.37, 4.08, -1.37], ["Al", -1.37, 4.08, 1.38], ["Al", 1.38, 1.36, -4.09], ["Al", -4.09, 1.35, 1.38], ["Al", 4.09, 1.36, -1.38], ["Al", -4.09, -1.39, -1.36]]}}}, "notes": {"on all the methods": ["Charges from +6 to −4 were calculated, in a supercell of 54 atoms whose images lie 11.6 Å apart. There, at one mean-value k-point, away from Γ, VASP relaxed 99 defect structures with PBEsol, and then, with r²SCAN, the best at each charge that the defect held. A relaxation stops, often at its first step in the second functional, once it is predicted to gain under 4 meV more in the first or 8 meV in the second (16 after its first step), and that gain is counted. One that runs out of steps may have up to 50 meV left. The size correction (after Kumagai and Oba) uses a static permittivity of 9.5. Of the structures in PBEsol, 48 began from random places, at charges of +3, +2, +1 and 0. Where PBEsol left other forms near the best there, the lowest few were relaxed in r²SCAN too. Last, six in PBEsol began from the best structure of a nearby charge. That stage found no clearly lower state that is counted.", "Only its likeliest places and some random ones were calculated, so a lower one may have been missed.", "A guest that takes a host atom's site, and leaves that atom between the others, can count as this defect too, but the search often misses such forms. The values aren't compared with those of the two as separate defects, which may cost less.", "Only the nearest neighbours are listed, so longer bonds may be left out.", "Every value leaves out spin–orbit coupling, which in r²SCAN narrows the host's gap by 0.02 eV (1%).", "The host was relaxed with its symmetry kept. On a coarser k-mesh that both codes took, VASP's gap with the supercell's PAW files differs from our DFT code's in HSE06 by +0.004 eV (+0.2%), and in DD-RSH-CAM by +0.014 eV (+0.6%).", "DD-RSH-CAM's share of exact exchange comes from the electronic permittivity in r²SCAN, and wasn't made self-consistent. Fitted to the screening in the random-phase approximation on r²SCAN's bands, its inverse range is 1.23 Å⁻¹.", "The search can still miss a lower structure. In 91 settled defects of a random sample, twelve further random starting structures at each charge that they held lowered the least energy at some Fermi level by over 0.1 eV in 11, in r²SCAN's first supercell. The median of those falls was 0.4 eV (17% of the gap), and the largest 1.9 eV. Counting unstable charges too, 27 of 424 states fell by over 0.1 eV. This record's values include no such further random structures.", "To scale any error here, 0.1 eV is 4.4% of this crystal's gap in HSE06. The tests and other runs of ours that the methods' notes cite mostly used earlier builds of the programs."], "on r²SCAN": ["Aligned by the mean electrostatic potential, HSE06's valence-band top lies 0.30 eV below r²SCAN's, and its conduction-band bottom 0.05 eV above r²SCAN's, whose gap is 1.93 eV with the supercell's settings. Unless it is said below, a deep level stays put while those edges move, so its depth changes by that edge's shift.", "With r²SCAN, VASP also relaxed the states that are stable or nearly so in a larger supercell, of 128 atoms whose images lie 15.5 Å apart, and corrected them likewise. That changed their energies by −0.17 eV at +3, −0.05 eV at +2, 0.00 eV at +1 and −0.01 eV at 0. The results include those changes, while the structures and the relaxation that follows a capture are the first cell's. Any other charge takes the change of the nearest one that was repeated. Counting from the valence-band top, the first cell alone gave (+2/+1) at 0.60 eV; (+1/0) at 1.26 eV. A still larger cell might move (+3/+2) by up to as much again, either way.", "At a charge of +3, with three unpaired electrons and 85% of the atoms' spin on one Mo, it has 4 Al at 2.61 Å and 6 P at 2.69 Å. At a charge of +2, with two unpaired electrons and 85% of the atoms' spin on one Mo, it has 4 Al at 2.52 to 2.60 Å and 6 P at 2.68 to 2.74 Å. At a charge of +1, with one unpaired electron and 83% of the atoms' spin on one Mo, it has 4 Al at 2.49 to 2.57 Å and 6 P at 2.66 to 2.74 Å. At a charge of 0, it has 4 Al at 2.47 to 2.51 Å and 6 P at 2.73 Å.", "From its element at 0 K, whatever else that would form, it costs 0.32 eV less.", "At a charge of 0 the defect can capture a hole from the valence-band top, which frees 1.26 eV. The atoms then move, by 1.0 amu^½ Å in mass-weighted distance, and give 0.21 eV to phonons, so the emission peaks at 1.04 eV. Of that relaxation, 0.07 eV is the correction for the cell's size, mostly for the ions' polarisation beyond it. The motion and its forces are only those within the cell. By the forces that set off that motion, the phonons' mean energy is 43 meV, and so the Huang–Rhys factor is 5.0. That makes the band 0.22 eV wide at half its height in the cold, and 0.27 eV at 300 K. The two states' parabolas cross 1.3 eV up, which is the classical barrier to capture without light. Any error in HSE06's gap passes into these energies. Stiff modes rule the phonons' mean energy, so the Huang–Rhys factor is a lower bound. This isn't the light of a transition within Mo's own d or f shells, which wasn't calculated. In our tests of an earlier version of this method in GaN, emission peaks were 0.15 to 0.9 eV too low, or 4 to 26% of its gap.", "Where Mo has a partly filled d or f shell, its levels are less sure, since r²SCAN misplaces such a shell. That near the valence-band top, and at so high a charge, (+3/+2) may not lie in the gap at all, given the error of the correction for the cell's size.", "With the Fermi level at the valence-band top, the formation energy is 4.53 eV at a charge of +6, 3.21 eV at +5, 2.20 eV at +4, 6.53 eV at −1, 9.20 eV at −2, 12.50 eV at −3 and 16.14 eV at −4. By these runs those charges are never stable, and in a larger cell the defect may not keep them.", "The size correction reaches 2.4 eV in the first supercell, so the energy at a charge of +3 is less sure. The level (+3/+2) lies inside r²SCAN's own valence band, and would leave the gap if it moved with that edge to HSE06's.", "The chemical potentials rest on energies at 0 K in r²SCAN, by our DFT code, of the elements, the host and any competing phases, each relaxed within its symmetry and searched for lower magnetic states in small cells. Those phases were picked from lists of known and predicted crystals by earlier calculations and learned potentials' estimates, so one may have been missed. Unmeasured cells that seem to be only the host with a little of the guest weren't counted."], "on HSE06": ["Our DFT code then relaxed the perfect cell and eleven of the defect's structures in HSE06, on the same lattice. The perfect cell's atoms hardly moved. The valence-band top is the perfect cell's highest level, moved by HSE06's step from its k-point to the true top, and the gap of 2.3 eV is HSE06's by our DFT code.", "At each structure's end our DFT code searched for a lower electronic state, with the net spin free. The atoms were held in that search, so it can miss a state that is lower only once they have moved. For the states that count it found none more than 0.03 eV lower.", "With r²SCAN, VASP also relaxed the states that are stable or nearly so in a larger supercell, of 128 atoms whose images lie 15.5 Å apart, and corrected them likewise. That changed their energies by −0.17 eV at +3, −0.05 eV at +2, 0.00 eV at +1 and −0.01 eV at 0. HSE06 wasn't run in that cell, and its energies at those charges are given the same changes. A still larger cell might move a level by up to as much again, either way. Any other charge takes the change of the nearest one that was repeated.", "As the Fermi level rises through the gap, the defect's charge goes from +2 to +1, then 0. (+2/+1) lies 0.59 eV above the valence-band top and 1.69 eV below the conduction-band bottom. (+1/0) lies 1.23 eV above the valence-band top and 1.05 eV below the conduction-band bottom. No negative state was found to be stable in the gap.", "Counting from the valence-band top, the study from r²SCAN's energies, in the same gap, has (+3/+2) at 0.07 eV; (+2/+1) at 0.65 eV; (+1/0) at 1.26 eV.", "At a charge of +2, with two unpaired electrons and 68% of the atoms' spin on one Mo, it has 4 Al at 2.53 to 2.62 Å and 6 P at 2.66 to 2.72 Å. At a charge of +1, with one unpaired electron and 67% of the atoms' spin on one Mo, it has 4 Al at 2.50 to 2.59 Å and 6 P at 2.65 to 2.72 Å. At a charge of 0, it has 4 Al at 2.48 to 2.52 Å and 6 P at 2.71 Å.", "The defect's own relaxation in HSE06 gained 0.01 eV at +6, 0.04 eV at +5, 0.01 eV at +4, 0.03 eV at +3, 0.02 eV at +2, 0.02 eV at +1, 0.02 eV at 0, 0.01 eV at −1, 0.00 eV at −2, 0.00 eV at −3 and 0.00 eV at −4.", "At a charge of 0 the defect can capture a hole from the valence-band top, which frees 1.23 eV. The atoms then move, by 1.0 amu^½ Å in mass-weighted distance, and give 0.19 eV to phonons, so the emission peaks at 1.04 eV. Of that relaxation, 0.07 eV is the correction for the cell's size, mostly for the ions' polarisation beyond it. The motion and its forces are only those within the cell. By the forces that set off that motion, the phonons' mean energy is 46 meV, and so the Huang–Rhys factor is 4.2. That makes the band 0.22 eV wide at half its height in the cold, and 0.26 eV at 300 K. The two states' parabolas cross 1.4 eV up, which is the classical barrier to capture without light. Any error in HSE06's gap passes into these energies. Stiff modes rule the phonons' mean energy, so the Huang–Rhys factor is a lower bound. This isn't the light of a transition within Mo's own d or f shells, which wasn't calculated. This hybrid's light, as it's calculated here, wasn't checked against measurement.", "Where Mo has a partly filled d or f shell, its levels are less sure, since its starting structures and spins come from semilocal functionals, and a hybrid too can misplace such a shell."], "on DD-RSH-CAM": ["Our DFT code then relaxed the perfect cell and eleven of the defect's structures in DD-RSH-CAM, on the same lattice. The perfect cell's atoms hardly moved. The valence-band top is the perfect cell's highest level, moved by DD-RSH-CAM's step from its k-point to the true top, and the gap of 2.5 eV is DD-RSH-CAM's by our DFT code. DD-RSH-CAM's share of exact exchange falls from 100% at short range to 14% at long range, which is the inverse of the crystal's electronic permittivity, and is half way between at 0.4 Å.", "At each structure's end our DFT code searched for a lower electronic state, with the net spin free. The atoms were held in that search, so it can miss a state that is lower only once they have moved. For the states that count it found none more than 0.03 eV lower.", "With r²SCAN, VASP also relaxed the states that are stable or nearly so in a larger supercell, of 128 atoms whose images lie 15.5 Å apart, and corrected them likewise. That changed their energies by −0.17 eV at +3, −0.05 eV at +2, 0.00 eV at +1 and −0.01 eV at 0. DD-RSH-CAM wasn't run in that cell, and its energies at those charges are given the same changes. A still larger cell might move a level by up to as much again, either way. Any other charge takes the change of the nearest one that was repeated.", "As the Fermi level rises through the gap, the defect's charge goes from +3 to +2, then +1, then 0. (+3/+2) lies 0.15 eV above the valence-band top and 2.34 eV below the conduction-band bottom. (+2/+1) lies 0.75 eV above the valence-band top and 1.74 eV below the conduction-band bottom. (+1/0) lies 1.38 eV above the valence-band top and 1.11 eV below the conduction-band bottom. No negative state was found to be stable in the gap.", "Counting from the valence-band top, the study from r²SCAN's energies, in HSE06's gap of 2.3 eV, has (+3/+2) at 0.07 eV; (+2/+1) at 0.65 eV; (+1/0) at 1.26 eV. That puts (+3/+2) 2.21 eV, (+2/+1) 1.63 eV and (+1/0) 1.03 eV below HSE06's conduction-band bottom.", "At a charge of +3, with three unpaired electrons and 71% of the atoms' spin on one Mo, it has 4 Al at 2.63 Å and 6 P at 2.68 Å. At a charge of +2, with two unpaired electrons and 71% of the atoms' spin on one Mo, it has 4 Al at 2.52 to 2.62 Å and 6 P at 2.66 to 2.72 Å. At a charge of +1, with one unpaired electron and 70% of the atoms' spin on one Mo, it has 4 Al at 2.50 to 2.59 Å and 6 P at 2.65 to 2.72 Å. At a charge of 0, it has 4 Al at 2.48 to 2.52 Å and 6 P at 2.71 Å.", "The defect's own relaxation in DD-RSH-CAM gained 0.02 eV at +6, 0.05 eV at +5, 0.01 eV at +4, 0.03 eV at +3, 0.02 eV at +2, 0.02 eV at +1, 0.02 eV at 0, 0.00 eV at −1, 0.00 eV at −2, 0.01 eV at −3 and 0.00 eV at −4.", "At a charge of 0 the defect can capture a hole from the valence-band top, which frees 1.38 eV. The atoms then move, by 1.0 amu^½ Å in mass-weighted distance, and give 0.20 eV to phonons, so the emission peaks at 1.18 eV. Of that relaxation, 0.07 eV is the correction for the cell's size, mostly for the ions' polarisation beyond it. The motion and its forces are only those within the cell. By the forces that set off that motion, the phonons' mean energy is 47 meV, and so the Huang–Rhys factor is 4.3. That makes the band 0.23 eV wide at half its height in the cold, and 0.27 eV at 300 K. The two states' parabolas cross 1.7 eV up, which is the classical barrier to capture without light. Any error in DD-RSH-CAM's gap passes into these energies. Stiff modes rule the phonons' mean energy, so the Huang–Rhys factor is a lower bound. This isn't the light of a transition within Mo's own d or f shells, which wasn't calculated. This hybrid's light, as it's calculated here, wasn't checked against measurement.", "Where Mo has a partly filled d or f shell, its levels are less sure, since its starting structures and spins come from semilocal functionals, and a hybrid too can misplace such a shell. That near the valence-band top, and at so high a charge, (+3/+2) may not lie in the gap at all, given the error of the correction for the cell's size."]}, "run_times": ["HSE06 single point, with a search for lower states, in our DFT code, 2 runs (54 to 55 atoms): 66 to 383 s each on 8 vCPUs (AMD EPYC).", "HSE06 relaxation, with a search for lower states, in our DFT code, 12 runs (54 to 55 atoms): 26 to 616 s each on 8 vCPUs (AMD EPYC, Intel Xeon).", "HSE06 band edges of the host in our DFT code (2 atoms): 4 s on 16 vCPUs (AMD EPYC).", "DD-RSH-CAM single point, with a search for lower states, in our DFT code, 2 runs (54 to 55 atoms): 87 to 1,107 s each on 8 vCPUs (AMD EPYC, Intel Xeon).", "DD-RSH-CAM relaxation, with a search for lower states, in our DFT code, 12 runs (54 to 55 atoms): 34 to 2,022 s each on 8 vCPUs (AMD EPYC, Intel Xeon).", "DD-RSH-CAM band edges of the host in our DFT code (2 atoms): 5 s on 16 vCPUs (AMD EPYC).", "HSE06 single point of a reference in our DFT code (1 atoms): 11 s on 8 vCPUs (AMD EPYC).", "r²SCAN single point, with a search for lower states, in our DFT code, 5 runs (54 to 55 atoms): 51 to 117 s each on 8 vCPUs (AMD EPYC, Intel Xeon).", "r²SCAN single point of a reference in our DFT code (1 atoms): 4 s on 8 vCPUs (AMD EPYC).", "G₀W₀ of the host in our DFT code (2 atoms): 8 s on 16 vCPUs (AMD EPYC).", "G₀W₀ of a doped supercell in our DFT code (55 atoms): 32 s on 16 vCPUs (AMD EPYC)."]}